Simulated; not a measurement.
{"formula": "Cs2CuBr2Cl2", "space_group": "Cmce", "property": "magnetic ground state among collinear orders", "method": {"name": "r²SCAN+U+rVV10 (U = 3 eV on Cu)", "program": "dft", "known_error": "It can choose the wrong order, or give one to a crystal that really has none, and on three antiferromagnets of divalent Cu in our tests, r²SCAN with a U made the strongest coupling 1.3 to 1.9 times the measured one. Its competing phases and elements may have used any of our builds. Put on one zero, their energies agreed within 0.13 meV per atom in nine of ten, but about one magnetic run in fifty ended in another state."}, "notes": ["The moments are spins alone, and a site's is that within a sphere whose radius is about 0.4 of its atom's shortest bond.", "In our tests on five chlorides and bromides, the gap in r²SCAN with a U was up to 1.5 eV too narrow."], "caution": "Some of these results are doubtful; see the notes after them.", "values": {"magnetic_order": "ferromagnetic", "kind_of_order_is_decided_in_this_method": false, "net_moment_μB_per_formula_unit": 1.0, "magnetisation_T": 0.051, "site_moments_μB": {"Cu": 0.54, "Br": 0.09, "Cl": 0.08}, "list_of_orders": [{"order": "spins opposed in none of the Cu–Cu pairs at 5.23 Å and all at 9.18 Å", "energy_meV_per_magnetic_atom": -0.2}, {"order": "parallel spins", "energy_meV_per_magnetic_atom": 0}, {"order": "spins opposed in 1/4 of the Cu–Cu pairs at 5.23 Å and 1/4 at 9.18 Å", "energy_meV_per_magnetic_atom": 1.3}, {"order": "spins opposed in half of the Cu–Cu pairs at 5.23 Å and half at 9.18 Å", "energy_meV_per_magnetic_atom": 3.3}, {"order": "spins opposed in all of the Cu–Cu pairs at 5.23 Å and all at 9.18 Å", "energy_meV_per_magnetic_atom": 7.8}]}, "structure": {"cell": {"a": 16.795, "b": 7.397, "c": 7.398}, "sites": [["Cs", "8d", 0.3641, 0, 0], ["Cu", "4a", 0, 0, 0], ["Br", "8d", 0.1494, 0, 0], ["Cl", "8f", 0, 0.216, 0.216]], "relaxed_in": "r²SCAN+U+rVV10 (U = 3 eV on Cu)", "starting_structure": "a calculated one, made by putting other elements into a structure from the Materials Project or the Crystallography Open Database and relaxing it with the learned potential PET-OMat"}, "ground_state": {"method": "r²SCAN+U+rVV10", "program": "dft", "energy_above_hull_meV_per_atom": 0}, "notes_on_the_results": {"notes": ["By their coarse meshes of k-points, the list's energies can be several meV off.", "The magnetic order is undecided, since the lowest states are too close to rank with confidence. One of them has opposed spins and no net moment, and the values are for another. The pairs that Cl bridges at over 140° are Cu–Cl–Cu at 5.23 Å (180°).", "No state is clearly lower than this one, of those found from ten collinear starts. The list's distances and energies, per Cu, are from rougher runs with fewer k-points, on the structure relaxed from parallel spins. With the full k-points, and relaxed only where that promised a gain, the best other state lies 0.2 meV per Cu lower. That is so slight that parallel spins are shown by convention. The list leaves out further states, from +3.4 up.", "The electrons with a U may settle in several states, and this is the lowest that a search found in this cell."]}}